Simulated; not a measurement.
{"formula": "Rh6Zn5Sn", "space_group": "Cmmm", "property": "Mössbauer parameters", "of": {"nucleus": "119Sn"}, "method": {"name": "r²SCAN", "program": "dft", "known_error": "In our tests its isomer shifts missed 27 measured ones by 0.12 mm/s on average, and its splittings were typically a quarter off, and too large for tin(II)."}, "notes": ["The parameters are for atoms at rest. Velocities are for the γ ray of 23.87 keV. The splitting has the sign of eQVzz, for the excited level's tabulated quadrupole moment Q of −132 mb (Stone, IAEA, INDC(NDS)-0833, 2021).", "The isomer shift is against CaSnO₃ or SnO₂, from the density at the nucleus by a straight line that is fitted to the measured shifts of 27 sites. How well it ranks similar crystals hasn't been tested.", "Spin–orbit coupling is left out, which can move the gradients at and beside Sn. In our tests it moved some heavy elements' by next to nothing, and Bi's in Bi₂Se₃ by over half."], "structure": {"cell": {"a": 4.28, "b": 12.827, "c": 6.044}, "sites": [["Rh", "4k", 0, 0, 0.245], ["Rh", "8n", 0, 0.3318, 0.2456], ["Zn", "2b", 0.5, 0, 0], ["Zn", "4i", 0, 0.1659, 0], ["Zn", "4j", 0, 0.1708, 0.5], ["Sn", "2c", 0.5, 0, 0.5]], "relaxed_in": "r²SCAN", "starting_structure": "a calculated one from the Alexandria database"}, "values": {"sites": {"Sn": {"isomer_shift_mm_per_s": 1.27, "quadrupole_splitting_mm_per_s": 0.05, "Vzz_1e21_V_per_m2": -0.62, "asymmetry": 0.59, "Vzz_axis": "along a"}}}, "ground_state": {"method": "r²SCAN", "program": "dft", "energy_above_hull_meV_per_atom": 0, "magnetic_order": "none"}, "notes_on_the_results": {"notes": ["At Sn, a coarser mesh of k-points changes the quadrupole splitting by 0.01 mm/s.", "By Löwdin's projections, Sn's valence shell holds 1.33 s and 2.94 p electrons, of which the p orbital along the axis of Vzz holds 0.98 electrons, and the two across it 0.98 each on average. These counts move charge from anions to cations, so they compare only between sites with like neighbours, and to about 0.03 electron. In our tests an imbalance of under 0.2 electron followed the gradient poorly. In a few test crystals an s electron was worth about +3.6 mm/s of shift, and a p electron −0.4."]}, "run_times": {"this_property": ["r²SCAN single point with electric field gradients (12 atoms, 1,050 k-points): 22 s on 16 vCPUs (AMD EPYC).", "r²SCAN single point with electric field gradients (12 atoms, 540 k-points): 31 s on 4 vCPUs (AMD EPYC).", "r²SCAN single point (12 atoms, 540 k-points): 39 s on 4 vCPUs (AMD EPYC).", "Together these used 11 vCPU-minutes."]}}